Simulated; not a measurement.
{"formula": "SnTaV3O12", "space_group": "R3c", "property": "dielectric response", "method": {"name": "r²SCAN perturbation theory, at 0 K", "program": "dft", "known_error": "In our tests against measurements, in r²SCAN, electronic permittivities under 5, in transition metals' compounds, were typically 10% off (4 crystals), and static ones under 20 were 4% off (85, mostly measured at room temperature)."}, "notes": ["The indices and the reflectance, at normal incidence, hold well below the gap and above the vibrations, and the polarisability is by Clausius and Mossotti's relation. A single permittivity is a mean over directions, and the single index and the reflectance follow from the mean electronic permittivity. The principal indices are listed lowest first, and the birefringence is their spread.", "Tensors have x along a and y in the plane of a and b, and a Born tensor is that of the atom at its site's listed position, with a row for each direction of the field. An element's sites are numbered in the structure's order.", "The listed frequencies are harmonic, at Γ and transverse, with each degenerate set given once. Stability away from Γ wasn't calculated.", "The static permittivity is for a cell that keeps its shape, so it leaves out any part from a piezoelectric strain.", "The values leave out spin–orbit coupling.", "The remaining notes are on the crystal's structure and ground state.", "In our tests on thirteen oxides of pentavalent V, the gap in r²SCAN was from 13% narrower than the measured one to 30% wider, and more often wider."], "caution": "Some of these results are doubtful; see the notes after them.", "values": {"static_permittivity": 15.4, "electronic_permittivity": 3.74, "ionic_permittivity": 11.7, "refractive_index": 1.93, "principal_refractive_indices": [1.896, 1.952, 1.952], "birefringence": 0.055, "reflectance_below_the_gap": 0.101, "electronic_polarisability_Å3_per_formula_unit": 32.8, "static_permittivity_tensor": [[15.6, 0, 0], [0, 15.6, 0], [0, 0, 15.1]], "electronic_permittivity_tensor": [[3.81, 0, 0], [0, 3.81, 0], [0, 0, 3.6]], "born_charges_e": [{"site": "Sn", "mean": 5.87, "tensor": [[5.96, 0.47, 0], [-0.47, 5.96, 0], [0, 0, 5.69]]}, {"site": "Ta", "mean": 9.06, "tensor": [[9.17, -0.17, 0], [0.17, 9.17, 0], [0, 0, 8.83]]}, {"site": "V", "mean": 4.39, "tensor": [[4.02, 0.11, -0.1], [0.16, 5.07, 0.83], [-0.86, 1.2, 4.06]]}, {"site": "O1", "mean": -2.89, "tensor": [[-1.44, 1.6, 0.67], [1.85, -5.33, -1.89], [1.01, -2.44, -1.9]]}, {"site": "O2", "mean": -1.85, "tensor": [[-1.45, 0.78, 0.94], [0.64, -1.6, -1.11], [0.79, -1.05, -2.49]]}, {"site": "O3", "mean": -2.13, "tensor": [[-1.35, -1.1, -0.42], [-1.18, -3.78, -0.94], [-0.64, -1.3, -1.27]]}, {"site": "O4", "mean": -2.49, "tensor": [[-1.46, -1.04, -1.27], [-1.19, -2.77, -2.37], [-1.23, -1.91, -3.24]]}], "infrared_active_frequencies_cm-1": [18, 87, 89, 99, 105, 107, 119, 127, 135, 138, 156, 171, 197, 201, 219, 228, 257, 263, 274, 280, 298, 305, 320, 325, 335, 337, 338, 361, 368, 372, 378, 390, 393, 402, 431, 461, 461, 695, 715, 718, 768, 820, 829, 892, 895, 968, 980, 1012, 1041], "permittivity_that_each_adds": [0.01, 0.16, 0.0, 0.01, 0.69, 1.02, 0.63, 0.08, 0.09, 0.28, 2.26, 0.06, 0.28, 1.05, 0.28, 0.05, 0.04, 0.06, 1.23, 0.33, 0.28, 0.07, 0.03, 0.05, 0.02, 0.04, 0.0, 0.0, 0.02, 0.17, 0.04, 0.01, 0.06, 0.01, 0.0, 0.07, 0.01, 0.79, 0.3, 0.46, 0.15, 0.02, 0.07, 0.16, 0.27, 0.0, 0.0, 0.0, 0.01], "other_optical_frequencies_cm-1": [16, 112, 144, 161, 195, 199, 236, 308, 354, 366, 386, 418, 455, 807, 980, 1053, 1056], "highest_polar_longitudinal_frequency_cm-1": 1054}, "structure": {"cell": {"a": 9.192, "c": 23.598}, "sites": [["Sn", "6a", 0, 0, 0.0003], ["Ta", "6a", 0, 0, 0.2175], ["V", "18b", 0.0515, 0.3867, 0.2743], ["O", "18b", 0.032, 0.1904, 0.2616], ["O", "18b", 0.0389, 0.1976, 0.5501], ["O", "18b", 0.171, 0.473, 0.6177], ["O", "18b", 0.1777, 0.4791, 0.3315]], "relaxed_in": "r²SCAN", "starting_structure": "a guess, made by putting other elements into another crystal's structure, and relaxing or resizing it with learned potentials"}, "ground_state": {"method": "r²SCAN", "program": "dft", "energy_above_hull_meV_per_atom": 0, "magnetic_order": "none"}, "notes_on_the_results": {"notes": ["Of the 11.7 that the ions add to the mean permittivity, 2.26 comes from the vibration at 156 cm⁻¹ (kinetic energy 76% O and 11% Ta), 1.23 from that at 274 cm⁻¹ (84% O) and 1.05 from that at 201 cm⁻¹ (74% O and 11% Ta). The lowest vibration that adds 0.1 or more is at 87 cm⁻¹ (34% Ta, 32% O and 28% Sn), and adds 0.16. The polar vibrations' mean frequency, weighted by what each adds and taken over inverse squares, is 169 cm⁻¹. That leaves out those under 87 cm⁻¹, which together add only 0.01.", "The lowest optical vibration's kinetic energy is 96% O, and the highest one's 79% O and 21% V.", "The lowest frequency is too near zero to tell whether the crystal would distort, since for such a vibration a real one under 20 cm⁻¹ can't be told from an imaginary one."]}, "run_times": {"this_property": ["r²SCAN DFPT Γ-point phonons, permittivity and Born charges with their ground state (34 atoms, 16 k-points, further k-points of its own for the field's response): 1.8 min on 16 vCPUs (Intel Xeon)."]}}